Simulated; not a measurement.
{"formula": "EuMn4Al8", "space_group": "I4/mmm", "property": "electric field gradients and quadrupole couplings", "method": {"name": "r²SCAN", "program": "dft", "known_error": "In our tests on 74 crystals, none a known magnet or with a U, 83 quadrupole couplings lay typically 10% from the measured ones, but small ones can be far off, and in four salts with nearly degenerate d orbitals Fe's Mössbauer splittings were mostly 1.6 to 3 times too large."}, "notes": ["The gradients are for atoms at rest. Vzz is the tensor's principal value of largest size. A coupling is the size of eQVzz/h, for the isotope's tabulated quadrupole moment Q (Stone, IAEA, INDC(NDS)-0833, 2021). A site's number counts its element's sites in the structure's order.", "Spin–orbit coupling is left out, which can move the gradients at and beside Eu. In our tests it moved some heavy elements' by next to nothing, and Bi's in Bi₂Se₃ by over half.", "We haven't compared a gradient at Eu with measurement, so the known error doesn't cover it.", "The gradients are those of the magnetic state, whose order, uneven filling of the orbitals or slight distortion can give a site a gradient or an asymmetry that the structure's symmetry forbids. Where it makes a site's atoms differ, the largest is given. An NQR line leaves out the hyperfine field of that order, which would split it.", "The remaining notes are on the crystal's structure and ground state.", "r²SCAN puts Eu's filled 4f levels too high, which narrows the gap of a compound of divalent Eu or closes it, and its volume can be 5% too small. It also binds trivalent Eu too weakly, by about 0.6 eV for each Eu atom beyond its usual error, in our test against measurement.", "r²SCAN can give a metal moments that are too large, or that the real one lacks, and can choose the wrong order."], "caution": "Some of these results are doubtful; see the notes after them.", "values": {"sites": {"Eu": {"Vzz_1e21_V_per_m2": 6.46, "asymmetry": 0.0, "isotope": "151Eu", "quadrupole_coupling_size_MHz": 141, "highest_NQR_line_MHz": 42.3}, "Mn": {"Vzz_1e21_V_per_m2": -6.1, "asymmetry": 0.14, "isotope": "55Mn", "quadrupole_coupling_size_MHz": 48.7, "highest_NQR_line_MHz": 14.5}, "Al1": {"Vzz_1e21_V_per_m2": -2.04, "asymmetry": 0.72, "Vzz_axis": "at right angles to c", "isotope": "27Al", "quadrupole_coupling_size_MHz": 7.22, "highest_NQR_line_MHz": 2.0}, "Al2": {"Vzz_1e21_V_per_m2": 2.94, "asymmetry": 0.73, "Vzz_axis": "at right angles to c", "isotope": "27Al", "quadrupole_coupling_size_MHz": 10.4, "highest_NQR_line_MHz": 2.88}}}, "structure": {"cell": {"a": 8.912, "c": 5.228}, "sites": [["Eu", "2a", 0, 0, 0], ["Mn", "8f", 0.25, 0.25, 0.25], ["Al", "8i", 0.3437, 0, 0], ["Al", "8j", 0.272, 0.5, 0]], "relaxed_in": "r²SCAN", "starting_structure": "a calculated one from the Open Quantum Materials Database"}, "ground_state": {"method": "r²SCAN", "program": "dft", "energy_above_hull_meV_per_atom": 12, "magnetic_order": "ferrimagnetic", "kind_of_order_is_decided_in_this_method": false}, "notes_on_the_results": {"notes": ["By Löwdin's projections, Al1's p orbital along the axis of Vzz holds 0.86 electrons, and the two across it 0.71 each on average; Al2's p orbital along the axis of Vzz holds 0.66 electrons, and the two across it 0.85 each on average. These counts move charge from anions to cations, so they compare only between sites with like neighbours, and to about 0.03 electron. In our tests an imbalance of under 0.2 electron followed the gradient poorly.", "At Eu and Mn, a coarser mesh of k-points may change the gradient by up to a quarter, or by 0.04 × 10²¹ V/m² where it is small.", "The remaining notes are on the crystal's structure and ground state.", "The magnetic order is undecided, since the lowest states are too close to rank with confidence.", "A non-collinear magnetic order, of which none was calculated, is likely to be lower."]}, "run_times": {"this_property": ["r²SCAN single point with electric field gradients, 2 runs (13 atoms, spin-polarised): 36 s (500 k-points) and 59 s (1,029 k-points) on 16 vCPUs (AMD EPYC).", "r²SCAN single point (13 atoms, 648 k-points, spin-polarised): 40 s on 16 vCPUs (AMD EPYC).", "Together these used 36 vCPU-minutes."]}}